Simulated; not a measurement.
{"formula": "La2InGa2", "space_group": "Cmmm", "property": "Bader charges", "method": {"name": "r²SCAN, with Bader's analysis of the density", "program": "our DFT code", "known_error": "In our tests on over 100 crystals, our DFT code's and VASP's mean charges of an element differed by 0.01 e in the median, and by about 0.3 e at most, in perchlorates, where our DFT code's match a calculation with all the electrons."}, "notes": ["A Bader charge is not an oxidation state: in a salt it's usually smaller, and in an alloy it also counts how the atoms share the space.", "Our own script averages the atoms' charges, and gives any maximum of the density on a bond between two like atoms of a non-metal or metalloid to those atoms.", "Electrons between the atoms, as in an electride, count as an atom's unless the density has a maximum there."], "structure": {"cell": {"a": 4.213, "b": 13.971, "c": 4.507}, "sites": [["La", "4i", 0, 0.1293, 0], ["In", "2c", 0.5, 0, 0.5], ["Ga", "4j", 0, 0.2985, 0.5]], "relaxed_in": "r²SCAN", "starting_structure": "a calculated one from the Alexandria database"}, "values": {"mean_charges_e": {"La": 1.3, "In": -0.88, "Ga": -0.86}, "mean_basin_volumes_Å3": {"La": 25.3, "In": 34.8, "Ga": 23.6}}, "ground_state": {"method": "r²SCAN", "program": "our DFT code", "energy_above_hull_meV_per_atom": 23, "magnetic_order": "none"}, "run_times": {"this_property": ["Our DFT code, r²SCAN single point with Bader charges (5 atoms, 672 k-points): 17 s on 4 vCPUs (AMD EPYC)."]}}